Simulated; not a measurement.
{"formula": "ZrSnF6", "space_group": "P2/c", "property": "pair of antisites", "of": {"defect": "Sn and Zr on each other's sites", "charge": 0}, "method": {"name": "r²SCAN+rVV10 supercell, relaxed in a fixed cell", "program": "dft", "known_error": "It wasn't checked against measurement; in our tests larger cells changed it by up to 0.52 eV, and may change it by more where the two atoms aren't neighbours or leave their sites."}, "notes": ["Two nearby atoms of unlike elements, from among Sn and Zr, were exchanged in a supercell of 96 atoms that repeats every 10.3 Å, and all atoms were relaxed in the fixed cell.", "Only the neutral defect was calculated, though in a crystal with a gap a charged one may cost less.", "The values leave out spin–orbit coupling.", "The remaining notes are on the crystal's structure and ground state.", "The gap of a halide in r²SCAN+rVV10 is typically 25 to 35% too narrow, by our tests."], "caution": "The crystal's structure or ground state is in some doubt; see the notes after the results.", "structure": {"cell": {"a": 6.614, "b": 5.128, "c": 7.319, "beta": 120.01}, "sites": [["Zr", "2e", 0, 0.02, 0.25], ["Sn", "2f", 0.5, 0.5294, 0.25], ["F", "4g", 0.1074, 0.1955, 0.0262], ["F", "4g", 0.2351, 0.3075, 0.4157], ["F", "4g", 0.3083, 0.1689, 0.8099]], "relaxed_in": "r²SCAN+rVV10", "starting_structure": "a measured one from the Crystallography Open Database"}, "values": {"energy_to_exchange_two_nearby_atoms_eV": 2.24}, "ground_state": {"method": "r²SCAN+rVV10", "program": "dft", "energy_above_hull_meV_per_atom": 0, "magnetic_order": "none"}, "notes_on_the_results": {"notes": ["The cheapest pair is Sn–Zr (4.21 Å), whose exchange takes 2.24 eV.", "The mean distance to the atoms that were nearest to each site goes from 2.26 to 2.17 Å with Zr on Sn's site (4 F, which end at 2.08 to 2.27 Å) and from 2.13 to 2.49 Å with Sn on Zr's site (8 F, which end at 2.21 to 2.83 Å). Those atoms are each site's nearest before the swap, and needn't be so afterwards. The distances that shorten by 0.4 Å or more, to under 3.6 Å, are 3 F–Zr from 2.84 to 2.06 Å, 1 F–Zr from 2.82 to 2.30 Å, 1 F–Sn from 2.82 to 2.20 Å, 1 F–Sn from 2.85 to 2.39 Å, 1 F–Sn from 3.63 to 3.19 Å, 1 F–F from 2.90 to 2.43 Å and 21 more, which may include new bonds. In all, 6 F move by 0.8 to 1.1 Å.", "The crystal's gap in r²SCAN+rVV10 is 4.25 eV, and the swap leaves 2.0 electrons in it, about 0.5 eV above the valence band. Its empty levels lie down to about 0.3 eV under the conduction band.", "A learned potential (PET-OMat) gave DFT its first guesses, and found no other low minimum by pushing the atoms around this pair, leaving aside any in which it goes back. Also relaxed: Sn–Zr (4.49 Å), 0.30 eV higher; Sn–Zr (4.19 Å), 0.53 eV higher; Sn–Zr (4.15 Å), 0.59 eV higher.", "The remaining notes are on the crystal's structure and ground state.", "Only estimates put some other structures of this formula higher, so one may still be lower. They rest partly on a stored DFT result in the DFT code's r²SCAN, shifted by a fit to the scale of the DFT code's r²SCAN+rVV10, and partly on a structure that a learned potential relaxed, and DFT didn't."]}, "run_times": {"this_property": ["The learned potential PET-OMat, relaxations of a supercell with an antisite pair (96 atoms, 4 defect positions): 1.7 min on 16 vCPUs (Intel Xeon).", "r²SCAN+rVV10 relaxation in a fixed cell, 5 runs (96 atoms, 6 k-points): from 42 s (6 steps) to 56 s (9 steps) on 16 vCPUs (AMD EPYC), summing to 4.2 min.", "r²SCAN+rVV10 single point, 9 runs (96 atoms): from 43 s (6 k-points, spin-polarised) to 51 s (16 k-points) on 16 vCPUs (AMD EPYC), summing to 6.9 min.", "r²SCAN+rVV10 single point, 2 runs (16 atoms): 8 s (36 k-points) and 13 s (96 k-points) on 4 vCPUs (AMD EPYC).", "Together these used 3.4 vCPU-hours.", "Its runs, timed or not, include those on the perfect crystal."]}}